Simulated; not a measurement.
{"material": "amorphous Si₀.₈Ta₀.₂O₁.₅₃N₀.₃₈ on GaSb", "family": "amorphous insulators on silicon, germanium and other cubic channels", "design": {"channel": "GaSb", "host": "Si", "guest": "Ta", "share": 0.2, "nitrogen": 0.2}, "what": "one periodic stack of amorphous Si₀.₈Ta₀.₂O₁.₅₃N₀.₃₈ and GaSb(001), with two interfaces", "formula": "Ga48Ta12N26O99Sb40Si48", "method": "A stack is periodic, with two abrupt interfaces on GaSb(001), and has no native oxide, interlayer, hydrogen or fixed charge. Both of the channel's faces end in Ga. The insulator has just enough extra anions to take the electrons of the faces' cut bonds. The insulator was melted and quenched between the faces by the learned potential PET-MAD, with every mass set to 25 u, under restraints that keep the channel whole, its back bonds free of anions, the anions apart and the film unpolarised. Then r²SCAN relaxed it for up to about eight steps at one k-point, with the channel's inner planes held, and lined up the two sides by the potentials at their atoms. The insulator's edges are medians over 6 cells of the glass alone, which PET-MAD quenched and r²SCAN relaxed. They are from PBE0 with 1/ε∞ of exact exchange, in one snapshot of PET-MAD's zero-point and 300 K vibrations. The channel's edges are HSE06's at r²SCAN's lattice, with the valence edge raised as spin–orbit coupling raises r²SCAN's. The code is our DFT code, but for the channel's lattice and spin–orbit shift and the glass's ε∞, which are VASP's.", "check_against_measurements": {"summary": "This method failed its check, against internal photoemission from one group on 12 channels and photoemission from seven groups on silicon. Between channels, a change in the insulator's conduction edge over the channel's valence edge was 0.68 eV off (root mean square), where 0.5 was allowed and predicting no change gives 0.70. A change of insulator was 0.69 eV off for electrons, against 0.64, and 0.87 for holes, against 0.92. Without silica, both were about twice as far off as predicting no change. Against internal photoemission, the conduction edges of insulators other than silica lay 0.5 eV too low on silicon, on average, and 0.5 eV too high on germanium. Barriers for holes were 0.7 eV too high on average, and Al₂O₃'s and HfO₂'s on silicon 0.9 to 2.3 eV too high. Nine of the alloy channels weren't compared, SiGe among them. The channel's gap, which the barrier for electrons subtracts, is unchecked, as are the density, the permittivity and the bonds.", "properties": {}}, "caveats": ["The potential feels no long-range field, and it sets where the ions near the interface end up, and so the interface's dipole. Melting eight pairs again in r²SCAN moved their mean barriers by up to 0.7 eV, and the standard errors leave that out.", "A stack has a gap if r²SCAN gives it over 0.3 eV at its one k-point. The others are averaged in, and the mean is unsound if they are the majority.", "By our own rule, a cell is partly crystallised if its cations' strongest Bragg peak is over half a perfect crystal's. Glassy ones have 0.15 to 0.4 of it, and some lie between.", "The hybrid's gaps of these glasses can miss those of real films by about 2 eV either way. Silica's is 9.9 eV against a measured 8.9 (Afanas'ev and Stesmans, 2000)."], "this_stack": {"electron_barrier_ev": 1.628, "hole_barrier_ev": 4.221, "r2scan_gap_at_one_k_point_ev": 1.151}, "mean_of_all_stacks": {"electron_barrier_ev": 2.53, "hole_barrier_ev": 3.318, "percent_with_a_gap": 70.0}, "partly_crystallised": false, "strongest_bragg_peak_of_the_cations": 0.147, "mean_atom_of_the_channel_faces": {"bonds_to_insulator_anions": 2.0, "bonds_to_insulator_cations": 0.062, "bonds_along_the_face": 0.0, "share_with_under_four_bonds": 0.0}, "largest_force_left_ev_angstrom": 0.135, "quench_ps": 13.8, "structure_from_learned_potential": {"lattice_angstrom": [[12.272, 0.0, 0.0], [0.0, 12.272, 0.0], [0.0, 0.0, 33.768]], "sites_fractional": [["Ga", 0.0306, 0.0346, 0.4555], ["Ga", 0.2189, 0.2498, 0.4372], ["Ga", 0.0011, 0.5806, 0.4616], ["Ga", 0.2275, 0.7415, 0.449], ["Ga", 0.5189, 0.0475, 0.454], ["Ga", 0.7215, 0.22, 0.459], ["Ga", 0.5338, 0.5531, 0.4549], ["Ga", 0.7284, 0.7711, 0.4421], ["Sb", 0.1007, 0.4053, 0.4087], ["Sb", 0.3758, 0.136, 0.4045], ["Sb", 0.1215, 0.8859, 0.4073], ["Sb", 0.3727, 0.6253, 0.4086], ["Sb", 0.6267, 0.381, 0.4138], ["Sb", 0.8739, 0.1296, 0.4117], ["Sb", 0.6013, 0.8948, 0.4021], ["Sb", 0.8677, 0.6411, 0.4057], ["Ga", 0.9983, 0.2555, 0.3653], ["Ga", 0.2539, 0.0007, 0.3623], ["Ga", 0.003, 0.7573, 0.3619], ["Ga", 0.2476, 0.4976, 0.3637], ["Ga", 0.5066, 0.261, 0.363], ["Ga", 0.7525, 0.0054, 0.3639], ["Ga", 0.4943, 0.7475, 0.362], ["Ga", 0.7499, 0.4961, 0.3641], ["Sb", 0.125, 0.125, 0.318], ["Sb", 0.375, 0.375, 0.318], ["Sb", 0.125, 0.625, 0.318], ["Sb", 0.375, 0.875, 0.318], ["Sb", 0.625, 0.125, 0.318], ["Sb", 0.875, 0.375, 0.318], ["Sb", 0.625, 0.625, 0.318], ["Sb", 0.875, 0.875, 0.318], ["Ga", 0.0, 0.0, 0.2726], ["Ga", 0.25, 0.25, 0.2726], ["Ga", 0.0, 0.5, 0.2726], ["Ga", 0.25, 0.75, 0.2726], ["Ga", 0.5, 0.0, 0.2726], ["Ga", 0.75, 0.25, 0.2726], ["Ga", 0.5, 0.5, 0.2726], ["Ga", 0.75, 0.75, 0.2726], ["Sb", 0.125, 0.375, 0.2271], ["Sb", 0.375, 0.125, 0.2271], ["Sb", 0.125, 0.875, 0.2271], ["Sb", 0.375, 0.625, 0.2271], ["Sb", 0.625, 0.375, 0.2271], ["Sb", 0.875, 0.125, 0.2271], ["Sb", 0.625, 0.875, 0.2271], ["Sb", 0.875, 0.625, 0.2271], ["Ga", 0.0, 0.25, 0.1817], ["Ga", 0.25, 0.0, 0.1817], ["Ga", 0.0, 0.75, 0.1817], ["Ga", 0.25, 0.5, 0.1817], ["Ga", 0.5, 0.25, 0.1817], ["Ga", 0.75, 0.0, 0.1817], ["Ga", 0.5, 0.75, 0.1817], ["Ga", 0.75, 0.5, 0.1817], ["Sb", 0.125, 0.125, 0.1363], ["Sb", 0.375, 0.375, 0.1363], ["Sb", 0.125, 0.625, 0.1363], ["Sb", 0.375, 0.875, 0.1363], ["Sb", 0.625, 0.125, 0.1363], ["Sb", 0.875, 0.375, 0.1363], ["Sb", 0.625, 0.625, 0.1363], ["Sb", 0.875, 0.875, 0.1363], ["Ga", 0.989, 0.0114, 0.0922], ["Ga", 0.2621, 0.2401, 0.0906], ["Ga", 0.002, 0.5036, 0.0896], ["Ga", 0.2551, 0.7456, 0.0887], ["Ga", 0.5078, 0.9945, 0.0905], ["Ga", 0.7539, 0.2437, 0.088], ["Ga", 0.5076, 0.4999, 0.0883], ["Ga", 0.7601, 0.7351, 0.0897], ["Sb", 0.1306, 0.3692, 0.0496], ["Sb", 0.3833, 0.1118, 0.0443], ["Sb", 0.1194, 0.8862, 0.0531], ["Sb", 0.3848, 0.6221, 0.0389], ["Sb", 0.6379, 0.3729, 0.0417], ["Sb", 0.8766, 0.1214, 0.0382], ["Sb", 0.6391, 0.8661, 0.0472], ["Sb", 0.8831, 0.6181, 0.0389], ["Ga", 0.0202, 0.2498, 0.9969], ["Ga", 0.1986, 0.0324, 0.0045], ["Ga", 0.997, 0.7827, 0.0025], ["Ga", 0.2899, 0.4414, 0.0034], ["Ga", 0.4933, 0.2562, 0.9984], ["Ga", 0.7867, 0.946, 0.996], ["Ga", 0.5136, 0.7643, 0.9948], ["Ga", 0.8065, 0.4426, 0.9919], ["N", 0.3537, 0.3211, 0.9708], ["Si", 0.8568, 0.4386, 0.6023], ["O", 0.7562, 0.3983, 0.7778], ["O", 0.2302, 0.944, 0.9592], ["O", 0.447, 0.0784, 0.5025], ["O", 0.9414, 0.0619, 0.9176], ["O", 0.7679, 0.8054, 0.7251], ["Si", 0.4394, 0.3622, 0.9269], ["O", 0.936, 0.1294, 0.6841], ["O", 0.4175, 0.3166, 0.8044], ["Ta", 0.9506, 0.681, 0.6263], ["O", 0.8585, 0.5971, 0.7587], ["Si", 0.604, 0.5817, 0.9335], ["Si", 0.8094, 0.1486, 0.6726], ["O", 0.7481, 0.3567, 0.9073], ["Si", 0.2655, 0.2072, 0.955], ["Si", 0.6292, 0.8026, 0.7268], ["O", 0.9, 0.5119, 0.9123], ["Ta", 0.2225, 0.3195, 0.7052], ["Si", 0.6868, 0.3099, 0.5509], ["O", 0.4029, 0.7586, 0.7585], ["O", 0.1029, 0.0301, 0.7381], ["Si", 0.4166, 0.0494, 0.6312], ["Si", 0.3549, 0.7628, 0.8719], ["O", 0.8309, 0.7213, 0.8234], ["Si", 0.3554, 0.5458, 0.9158], ["O", 0.3976, 0.3464, 0.6189], ["N", 0.8574, 0.5762, 0.5939], ["N", 0.019, 0.75, 0.7708], ["O", 0.7988, 0.4666, 0.8483], ["O", 0.9643, 0.5516, 0.6579], ["Si", 0.0851, 0.4189, 0.5686], ["O", 0.4993, 0.5713, 0.5849], ["O", 0.5927, 0.8177, 0.771], ["O", 0.4848, 0.9308, 0.8157], ["O", 0.4449, 0.8283, 0.8966], ["Si", 0.0119, 0.4826, 0.6947], ["O", 0.1056, 0.6767, 0.6172], ["O", 0.0573, 0.139, 0.5521], ["O", 0.0555, 0.5691, 0.727], ["Si", 0.0681, 0.6994, 0.7247], ["N", 0.5515, 0.2775, 0.9463], ["O", 0.1084, 0.4044, 0.6815], ["N", 0.3161, 0.4208, 0.902], ["Si", 0.1247, 0.7842, 0.8866], ["Si", 0.7004, 0.1665, 0.7327], ["O", 0.4465, 0.9218, 0.6311], ["Si", 0.3179, 0.343, 0.5802], ["O", 0.9313, 0.7649, 0.577], ["O", 0.6693, 0.8004, 0.8751], ["Si", 0.5861, 0.7421, 0.5158], ["Ta", 0.714, 0.9657, 0.5077], ["O", 0.098, 0.5468, 0.5535], ["O", 0.7145, 0.2934, 0.5052], ["Si", 0.4686, 0.8035, 0.7998], ["O", 0.5143, 0.308, 0.6835], ["O", 0.6872, 0.9394, 0.9539], ["Ta", 0.3654, 0.07, 0.5463], ["Si", 0.4491, 0.6115, 0.6262], ["Ta", 0.2665, 0.2699, 0.7963], ["O", 0.9087, 0.4147, 0.7117], ["Si", 0.3451, 0.7978, 0.5299], ["Si", 0.8654, 0.157, 0.8059], ["Si", 0.0906, 0.0682, 0.7842], ["O", 0.0708, 0.5238, 0.9607], ["Si", 0.2027, 0.3492, 0.8899], ["O", 0.1188, 0.7284, 0.9772], ["O", 0.1979, 0.7174, 0.7175], ["O", 0.3715, 0.429, 0.5496], ["Si", 0.1096, 0.8363, 0.7975], ["Si", 0.8528, 0.7791, 0.6908], ["O", 0.4662, 0.8993, 0.9633], ["O", 0.3488, 0.7864, 0.8261], ["N", 0.9294, 0.3568, 0.9684], ["Si", 0.1955, 0.9416, 0.617], ["O", 0.9839, 0.4011, 0.5979], ["O", 0.3593, 0.9147, 0.5524], ["Si", 0.7452, 0.521, 0.7618], ["N", 0.7041, 0.4903, 0.7121], ["N", 0.6934, 0.7066, 0.5426], ["N", 0.2467, 0.7119, 0.5537], ["N", 0.9833, 0.7542, 0.6894], ["Ta", 0.5978, 0.8639, 0.9199], ["Si", 0.7173, 0.0913, 0.5955], ["O", 0.0642, 0.9565, 0.8078], ["N", 0.1883, 0.3441, 0.7589], ["O", 0.489, 0.1347, 0.8321], ["O", 0.7148, 0.5144, 0.9509], ["N", 0.585, 0.7131, 0.9483], ["O", 0.2537, 0.8245, 0.6221], ["Si", 0.6076, 0.0127, 0.6725], ["O", 0.3563, 0.6345, 0.881], ["N", 0.6634, 0.0785, 0.4741], ["O", 0.7362, 0.1288, 0.9019], ["O", 0.2194, 0.0587, 0.5226], ["O", 0.1253, 0.9388, 0.5766], ["O", 0.3164, 0.6151, 0.6228], ["O", 0.272, 0.5906, 0.9511], ["O", 0.2986, 0.2228, 0.5599], ["O", 0.7698, 0.1456, 0.7725], ["Si", 0.4739, 0.1987, 0.708], ["Si", 0.0955, 0.0183, 0.5399], ["O", 0.5292, 0.7076, 0.8277], ["Si", 0.9939, 0.4397, 0.9352], ["Ta", 0.1553, 0.2237, 0.514], ["O", 0.3573, 0.1093, 0.948], ["O", 0.7902, 0.3749, 0.5689], ["Si", 0.9029, 0.6923, 0.7868], ["O", 0.8106, 0.1409, 0.6248], ["Si", 0.506, 0.2657, 0.8347], ["Ta", 0.6724, 0.6768, 0.8414], ["O", 0.9038, 0.6016, 0.5036], ["N", 0.6677, 0.5789, 0.8863], ["O", 0.6443, 0.016, 0.6252], ["Si", 0.4691, 0.0154, 0.8521], ["Si", 0.1421, 0.6288, 0.9491], ["O", 0.46, 0.7321, 0.5307], ["N", 0.5077, 0.5186, 0.6604], ["O", 0.4791, 0.2962, 0.882], ["Si", 0.4375, 0.3939, 0.6614], ["O", 0.0732, 0.3523, 0.5278], ["O", 0.6691, 0.5913, 0.7898], ["Ta", 0.6439, 0.2513, 0.9013], ["O", 0.1173, 0.7728, 0.8389], ["O", 0.4601, 0.1017, 0.59], ["O", 0.6636, 0.1958, 0.5743], ["O", 0.571, 0.1815, 0.741], ["O", 0.2506, 0.8219, 0.8955], ["O", 0.0414, 0.8688, 0.905], ["N", 0.4829, 0.5032, 0.9329], ["O", 0.1131, 0.6616, 0.9033], ["N", 0.175, 0.1895, 0.6777], ["N", 0.718, 0.0629, 0.6973], ["O", 0.1089, 0.9626, 0.6523], ["O", 0.8509, 0.0669, 0.84], ["O", 0.2843, 0.0419, 0.6193], ["Si", 0.1597, 0.6353, 0.5277], ["Si", 0.7916, 0.3894, 0.6914], ["Ta", 0.353, 0.9602, 0.9295], ["O", 0.5791, 0.3824, 0.5597], ["O", 0.4816, 0.7264, 0.6453], ["N", 0.4841, 0.093, 0.6735], ["O", 0.599, 0.6782, 0.71], ["Si", 0.4563, 0.8401, 0.668], ["O", 0.0266, 0.9641, 0.5047], ["Si", 0.7755, 0.487, 0.8975], ["O", 0.52, 0.5285, 0.5071], ["Ta", 0.8386, 0.6686, 0.5475], ["N", 0.1337, 0.6463, 0.4803], ["N", 0.7591, 0.258, 0.6995], ["Si", 0.9372, 0.9257, 0.926], ["O", 0.7982, 0.8654, 0.4797], ["N", 0.1037, 0.1681, 0.465], ["O", 0.0808, 0.3902, 0.9027], ["O", 0.2227, 0.232, 0.9104], ["O", 0.2023, 0.1278, 0.797], ["O", 0.5893, 0.8798, 0.5108], ["O", 0.7599, 0.0137, 0.5591], ["Si", 0.7581, 0.3594, 0.8245], ["O", 0.5552, 0.9989, 0.8891], ["N", 0.6406, 0.2964, 0.8394], ["O", 0.2144, 0.8581, 0.7688], ["O", 0.3506, 0.0133, 0.8745], ["O", 0.8325, 0.9188, 0.8946], ["O", 0.7981, 0.4071, 0.644], ["Ta", 0.0803, 0.0802, 0.6869], ["O", 0.204, 0.3264, 0.8421], ["O", 0.8588, 0.2741, 0.8265], ["O", 0.6076, 0.6941, 0.4694], ["O", 0.2724, 0.2911, 0.4872], ["Si", 0.8359, 0.0507, 0.8872], ["Si", 0.4946, 0.4789, 0.5495], ["Si", 0.2297, 0.7038, 0.6054], ["N", 0.9119, 0.8805, 0.9721], ["O", 0.3307, 0.4196, 0.6869], ["Si", 0.2931, 0.7962, 0.7363], ["O", 0.3047, 0.8192, 0.4858], ["O", 0.9844, 0.1449, 0.7858], ["N", 0.5747, 0.8846, 0.691], ["N", 0.1565, 0.1703, 0.9833], ["O", 0.3566, 0.2229, 0.7277], ["Si", 0.6009, 0.5591, 0.693], ["O", 0.3478, 0.8501, 0.696], ["O", 0.8109, 0.7563, 0.6474], ["O", 0.1967, 0.3867, 0.5912]]}, "structure_after_r2scan": {"lattice_angstrom": [[12.272, 0.0, 0.0], [0.0, 12.272, 0.0], [0.0, 0.0, 33.768]], "sites_fractional": [["Ga", 0.0258, 0.0207, 0.4576], ["Ga", 0.2184, 0.2398, 0.4395], ["Ga", 0.0022, 0.5612, 0.4623], ["Ga", 0.2246, 0.7283, 0.4509], ["Ga", 0.5189, 0.0353, 0.4525], ["Ga", 0.718, 0.2102, 0.4601], ["Ga", 0.5301, 0.5423, 0.4562], ["Ga", 0.727, 0.7601, 0.4437], ["Sb", 0.1024, 0.3965, 0.4105], ["Sb", 0.3754, 0.1327, 0.4051], ["Sb", 0.1226, 0.8778, 0.4096], ["Sb", 0.3711, 0.6191, 0.4095], ["Sb", 0.6271, 0.3758, 0.415], ["Sb", 0.8723, 0.1228, 0.4135], ["Sb", 0.6027, 0.8851, 0.4026], ["Sb", 0.8694, 0.6353, 0.4075], ["Ga", 0.9951, 0.2512, 0.3657], ["Ga", 0.2516, 0.9971, 0.363], ["Ga", 0.0014, 0.7555, 0.3625], ["Ga", 0.2452, 0.4951, 0.3636], ["Ga", 0.505, 0.26, 0.3631], ["Ga", 0.7508, 0.0029, 0.3639], ["Ga", 0.4899, 0.7432, 0.3618], ["Ga", 0.7488, 0.4943, 0.3645], ["Sb", 0.125, 0.125, 0.318], ["Sb", 0.375, 0.375, 0.318], ["Sb", 0.125, 0.625, 0.318], ["Sb", 0.375, 0.875, 0.318], ["Sb", 0.625, 0.125, 0.318], ["Sb", 0.875, 0.375, 0.318], ["Sb", 0.625, 0.625, 0.318], ["Sb", 0.875, 0.875, 0.318], ["Ga", 0.0, 0.0, 0.2726], ["Ga", 0.25, 0.25, 0.2726], ["Ga", 0.0, 0.5, 0.2726], ["Ga", 0.25, 0.75, 0.2726], ["Ga", 0.5, 0.0, 0.2726], ["Ga", 0.75, 0.25, 0.2726], ["Ga", 0.5, 0.5, 0.2726], ["Ga", 0.75, 0.75, 0.2726], ["Sb", 0.125, 0.375, 0.2271], ["Sb", 0.375, 0.125, 0.2271], ["Sb", 0.125, 0.875, 0.2271], ["Sb", 0.375, 0.625, 0.2271], ["Sb", 0.625, 0.375, 0.2271], ["Sb", 0.875, 0.125, 0.2271], ["Sb", 0.625, 0.875, 0.2271], ["Sb", 0.875, 0.625, 0.2271], ["Ga", 0.0, 0.25, 0.1817], ["Ga", 0.25, 0.0, 0.1817], ["Ga", 0.0, 0.75, 0.1817], ["Ga", 0.25, 0.5, 0.1817], ["Ga", 0.5, 0.25, 0.1817], ["Ga", 0.75, 0.0, 0.1817], ["Ga", 0.5, 0.75, 0.1817], ["Ga", 0.75, 0.5, 0.1817], ["Sb", 0.125, 0.125, 0.1363], ["Sb", 0.375, 0.375, 0.1363], ["Sb", 0.125, 0.625, 0.1363], ["Sb", 0.375, 0.875, 0.1363], ["Sb", 0.625, 0.125, 0.1363], ["Sb", 0.875, 0.375, 0.1363], ["Sb", 0.625, 0.625, 0.1363], ["Sb", 0.875, 0.875, 0.1363], ["Ga", 0.9892, 0.01, 0.0931], ["Ga", 0.26, 0.2413, 0.0913], ["Ga", 0.0012, 0.5039, 0.09], ["Ga", 0.2556, 0.7437, 0.09], ["Ga", 0.5082, 0.9935, 0.0917], ["Ga", 0.7535, 0.2423, 0.0891], ["Ga", 0.5069, 0.5003, 0.0893], ["Ga", 0.76, 0.7338, 0.0908], ["Sb", 0.1265, 0.3666, 0.0498], ["Sb", 0.3773, 0.106, 0.0459], ["Sb", 0.1179, 0.8806, 0.0551], ["Sb", 0.3797, 0.6165, 0.0401], ["Sb", 0.6291, 0.3668, 0.0437], ["Sb", 0.8714, 0.1156, 0.0395], ["Sb", 0.6336, 0.861, 0.0488], ["Sb", 0.8778, 0.6147, 0.0397], ["Ga", 0.0128, 0.2435, 0.0001], ["Ga", 0.1945, 0.0262, 0.0071], ["Ga", 0.9946, 0.7768, 0.0055], ["Ga", 0.2822, 0.4399, 0.0034], ["Ga", 0.4833, 0.2496, 0.0013], ["Ga", 0.7814, 0.9378, 0.9989], ["Ga", 0.5068, 0.7566, 0.9978], ["Ga", 0.7933, 0.4368, 0.9964], ["N", 0.344, 0.3131, 0.9725], ["Si", 0.8572, 0.4172, 0.6045], ["O", 0.7426, 0.3811, 0.7808], ["O", 0.2273, 0.9365, 0.962], ["O", 0.4453, 0.0572, 0.5017], ["O", 0.9339, 0.0504, 0.9192], ["O", 0.7625, 0.782, 0.7281], ["Si", 0.4301, 0.351, 0.9295], ["O", 0.931, 0.0969, 0.6874], ["O", 0.3938, 0.2944, 0.8112], ["Ta", 0.9465, 0.6598, 0.6282], ["O", 0.8532, 0.5747, 0.7624], ["Si", 0.5929, 0.5708, 0.9361], ["Si", 0.8077, 0.1266, 0.6747], ["O", 0.7393, 0.3431, 0.9096], ["Si", 0.2569, 0.1994, 0.9567], ["Si", 0.6238, 0.7807, 0.7289], ["O", 0.8875, 0.5021, 0.9147], ["Ta", 0.2231, 0.2924, 0.7072], ["Si", 0.6836, 0.2933, 0.5531], ["O", 0.3943, 0.7399, 0.7619], ["O", 0.1105, 0.0328, 0.7434], ["Si", 0.4182, 0.0251, 0.6309], ["Si", 0.3458, 0.7546, 0.8753], ["O", 0.8229, 0.7028, 0.8255], ["Si", 0.3448, 0.5339, 0.9184], ["O", 0.3951, 0.3222, 0.6208], ["N", 0.8572, 0.5544, 0.5959], ["N", 0.0129, 0.7301, 0.7735], ["O", 0.7856, 0.4542, 0.8509], ["O", 0.964, 0.5318, 0.6607], ["Si", 0.0849, 0.3983, 0.5703], ["O", 0.4929, 0.553, 0.5864], ["O", 0.5849, 0.7987, 0.7728], ["O", 0.4809, 0.9139, 0.8182], ["O", 0.4372, 0.8172, 0.8999], ["Si", 0.011, 0.4627, 0.6976], ["O", 0.1017, 0.6605, 0.6195], ["O", 0.059, 0.124, 0.5553], ["O", 0.0509, 0.55, 0.7305], ["Si", 0.063, 0.6799, 0.7273], ["N", 0.5459, 0.2729, 0.95], ["O", 0.1107, 0.3869, 0.6865], ["N", 0.3089, 0.4101, 0.9029], ["Si", 0.1162, 0.7725, 0.8889], ["Si", 0.6953, 0.1447, 0.734], ["O", 0.448, 0.8974, 0.632], ["Si", 0.3165, 0.3202, 0.5818], ["O", 0.9248, 0.744, 0.5797], ["O", 0.6618, 0.7835, 0.8773], ["Si", 0.5866, 0.728, 0.5179], ["Ta", 0.7139, 0.9547, 0.5084], ["O", 0.1025, 0.527, 0.5567], ["O", 0.7096, 0.2781, 0.5075], ["Si", 0.4617, 0.7865, 0.8023], ["O", 0.5184, 0.2877, 0.6832], ["O", 0.68, 0.925, 0.957], ["Ta", 0.3644, 0.05, 0.5455], ["Si", 0.4432, 0.5903, 0.628], ["Ta", 0.2404, 0.2585, 0.8074], ["O", 0.9077, 0.3939, 0.7147], ["Si", 0.3441, 0.7795, 0.5321], ["Si", 0.8513, 0.1406, 0.8091], ["Si", 0.0798, 0.0554, 0.7894], ["O", 0.045, 0.5293, 0.9669], ["Si", 0.1891, 0.3454, 0.8948], ["O", 0.1187, 0.7249, 0.9797], ["O", 0.193, 0.6981, 0.7202], ["O", 0.3688, 0.4083, 0.5519], ["Si", 0.1021, 0.8192, 0.7992], ["Si", 0.8477, 0.7573, 0.6936], ["O", 0.4614, 0.8922, 0.9658], ["O", 0.3421, 0.7738, 0.8292], ["N", 0.9155, 0.3521, 0.9738], ["Si", 0.195, 0.9226, 0.6204], ["O", 0.9843, 0.3806, 0.6], ["O", 0.3551, 0.8963, 0.5549], ["Si", 0.7366, 0.5036, 0.764], ["N", 0.7018, 0.4704, 0.7138], ["N", 0.6932, 0.6848, 0.5442], ["N", 0.2467, 0.6925, 0.5559], ["N", 0.9788, 0.7372, 0.6924], ["Ta", 0.593, 0.8501, 0.9223], ["Si", 0.7173, 0.0749, 0.5966], ["O", 0.0511, 0.9379, 0.8083], ["N", 0.1835, 0.3084, 0.7614], ["O", 0.4866, 0.118, 0.834], ["O", 0.7031, 0.502, 0.9531], ["N", 0.5774, 0.7024, 0.9512], ["O", 0.2528, 0.8048, 0.6242], ["Si", 0.6091, 0.9882, 0.6724], ["O", 0.3432, 0.6274, 0.8858], ["N", 0.6618, 0.0664, 0.4746], ["O", 0.7273, 0.1165, 0.9064], ["O", 0.2163, 0.039, 0.5237], ["O", 0.1221, 0.9249, 0.5805], ["O", 0.3104, 0.5942, 0.6256], ["O", 0.2552, 0.5668, 0.9545], ["O", 0.3005, 0.2, 0.5621], ["O", 0.7584, 0.1254, 0.7752], ["Si", 0.4757, 0.1755, 0.7052], ["Si", 0.0935, 0.0023, 0.5427], ["O", 0.5217, 0.6908, 0.8303], ["Si", 0.9781, 0.437, 0.9415], ["Ta", 0.1525, 0.2061, 0.5154], ["O", 0.3508, 0.1037, 0.9489], ["O", 0.7888, 0.354, 0.5716], ["Si", 0.8969, 0.6721, 0.7896], ["O", 0.8088, 0.1245, 0.627], ["Si", 0.4918, 0.2488, 0.8392], ["Ta", 0.665, 0.6601, 0.8435], ["O", 0.9063, 0.5784, 0.5058], ["N", 0.6555, 0.5651, 0.8889], ["O", 0.6492, 0.9922, 0.6257], ["Si", 0.4642, 0.9995, 0.8541], ["Si", 0.1295, 0.621, 0.9527], ["O", 0.4612, 0.7179, 0.5334], ["N", 0.5037, 0.4973, 0.6618], ["O", 0.4645, 0.2727, 0.8868], ["Si", 0.4358, 0.3719, 0.6627], ["O", 0.0707, 0.3359, 0.5289], ["O", 0.6598, 0.5764, 0.7908], ["Ta", 0.6335, 0.2385, 0.9047], ["O", 0.1105, 0.7587, 0.8412], ["O", 0.4608, 0.0749, 0.5895], ["O", 0.6593, 0.1801, 0.5774], ["O", 0.5656, 0.1596, 0.7409], ["O", 0.2405, 0.8135, 0.8978], ["O", 0.0308, 0.8558, 0.9066], ["N", 0.4717, 0.4929, 0.9357], ["O", 0.1052, 0.6504, 0.9063], ["N", 0.1623, 0.1743, 0.6764], ["N", 0.7154, 0.0413, 0.6988], ["O", 0.1136, 0.9393, 0.6577], ["O", 0.836, 0.0508, 0.8432], ["O", 0.2849, 0.0212, 0.6233], ["Si", 0.1606, 0.6151, 0.5293], ["Si", 0.7914, 0.3684, 0.6939], ["Ta", 0.3492, 0.9532, 0.9322], ["O", 0.5779, 0.3685, 0.5619], ["O", 0.4772, 0.7034, 0.648], ["N", 0.4883, 0.069, 0.6723], ["O", 0.5927, 0.6559, 0.7128], ["Si", 0.4535, 0.8185, 0.6697], ["O", 0.0213, 0.9512, 0.5079], ["Si", 0.7628, 0.4744, 0.9008], ["O", 0.512, 0.5128, 0.5083], ["Ta", 0.8379, 0.6464, 0.5486], ["N", 0.1324, 0.63, 0.4824], ["N", 0.7593, 0.2364, 0.7021], ["Si", 0.9297, 0.9149, 0.9287], ["O", 0.7976, 0.8522, 0.4817], ["N", 0.1012, 0.154, 0.4667], ["O", 0.0754, 0.388, 0.9134], ["O", 0.2128, 0.2247, 0.9119], ["O", 0.183, 0.1144, 0.8106], ["O", 0.5934, 0.8654, 0.5148], ["O", 0.7638, 0.0036, 0.5595], ["Si", 0.7437, 0.346, 0.8278], ["O", 0.5493, 0.9855, 0.8916], ["N", 0.6239, 0.2894, 0.8439], ["O", 0.2069, 0.8419, 0.7704], ["O", 0.3457, 0.0007, 0.8762], ["O", 0.8214, 0.9065, 0.8987], ["O", 0.8001, 0.3858, 0.6467], ["Ta", 0.0789, 0.0602, 0.6902], ["O", 0.1677, 0.3361, 0.8467], ["O", 0.8417, 0.2575, 0.83], ["O", 0.6047, 0.6827, 0.4713], ["O", 0.2726, 0.2726, 0.4905], ["Si", 0.8251, 0.0381, 0.8906], ["Si", 0.4905, 0.4615, 0.5505], ["Si", 0.2263, 0.6846, 0.6073], ["N", 0.9078, 0.874, 0.9753], ["O", 0.3301, 0.396, 0.689], ["Si", 0.2872, 0.7781, 0.7385], ["O", 0.3036, 0.8017, 0.4883], ["O", 0.9716, 0.1293, 0.7901], ["N", 0.5734, 0.8618, 0.6922], ["N", 0.1497, 0.1626, 0.9855], ["O", 0.354, 0.1956, 0.7199], ["Si", 0.5973, 0.5383, 0.6943], ["O", 0.3458, 0.8302, 0.6985], ["O", 0.8054, 0.7298, 0.6507], ["O", 0.1948, 0.3613, 0.5933]]}, "definitions": "The barrier for holes is the channel's valence edge less the insulator's, and that for electrons is the insulator's conduction edge less the channel's. By our own rule, the glass's valence edge passes over one filled level for every 20 anions, which in oxides usually puts it 0.2 to 0.7 eV under the highest, and with nitrogen can put it further. Its conduction edge passes over up to as many empty levels that are spread over fewer than ten atoms.", "run_times": ["r²SCAN and HSE06 on the channel's crystal in our DFT code (8 atoms): 64 s on 16 vCPUs (AMD EPYC).", "melt, quench and vibrations of the glass with PET-MAD, 6 runs (116 atoms): 1,273 to 3,053 s each on 4 vCPUs (AMD EPYC, Intel Xeon).", "r²SCAN relaxation of the glass in our DFT code, 6 runs (116 atoms): 181 to 275 s each on 16 vCPUs (AMD EPYC, Intel Xeon).", "levels of the glass in our DFT code, once with HSE06 and twice with dielectric-dependent PBE0, 6 runs (116 atoms): 162 to 408 s each on 16 vCPUs (AMD EPYC, Intel Xeon).", "melt and quench of the insulator on the channel with PET-MAD, 10 runs (273 atoms): 1,223 to 1,454 s each on 16 vCPUs (AMD EPYC).", "r²SCAN relaxation of the stack in our DFT code, 10 runs (273 atoms): 373 to 966 s each on 16 vCPUs (AMD EPYC, Intel Xeon)."]}